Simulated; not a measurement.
{"formula": "TmPO4", "space_group": "I4_1/amd", "property": "the optical frequencies, with the atoms that move in each", "method": {"name": "lattice dynamics at Γ, starting from the crystal as relaxed in optB88-vdW", "program": "VASP 6.6.1", "run_in": "optB88-vdW", "as_run": ["VASP calculated the vibrations at Γ from displacements in optB88-vdW, for the relaxed crystal."], "in_general": "The harmonic frequencies at the zone centre of the primitive cell are calculated in the ground state's own method and magnetic order, for a metal or an insulator. They leave out the longitudinal shift, anharmonicity and the rest of the zone, so they can't show that a crystal is stable. Against 15 or more crystals' measurements, r²SCAN's and HSE06's highest frequency was typically 2 or 3% off, more if soft. Our DFT code gives the force constants, or VASP the forces on displaced atoms, from which our own scripts take them. The scripts impose the crystal's symmetry and the acoustic sum rule, and find the modes.", "caveats": ["Our PAW files hold the 4f electrons of Tm in the core, as those of a trivalent ion, so its 4f moments and levels are left out unless a method treats that shell by name."]}, "notes": ["VASP calculated the vibrations at Γ from displacements in optB88-vdW, for the relaxed crystal."], "structure": {"origin_choice": 2, "cell": {"a": 6.832, "c": 5.999}, "sites": [["Tm", "4a", 0, 0.75, 0.125], ["P", "4b", 0, 0.25, 0.375], ["O", "16h", 0, 0.0732, 0.2126]], "relaxed_in": "optB88-vdW", "starting_structure": "a measured one from the Crystallography Open Database"}, "values": {"lowest_optical_vibration_at_Γ_in_cm⁻¹": 110, "highest_vibration_at_Γ_without_the_longitudinal_shift_in_cm⁻¹": 1029}, "notes_on_the_results": {"notes": ["Optical vibrations at Γ in cm⁻¹, each with the element that has the largest share of its kinetic energy: 110 (100% O), 131 (×2, 78% Tm), 139 (95% Tm), 181 (×2, 78% O), 201 (×2, 50% O), 232 (100% O), 259 (55% O), 301 (×2, 71% O), 310 (66% O), 310 (100% O), 336 (×2, 96% O), 403 (100% O), 470 (100% O), 492 (×2, 71% O), 543 (100% O), 553 (×2, 78% O), 614 (65% O), 638 (70% O), 952 (100% O), 955 (×2, 59% O), 966 (100% O), 986 (×2, 60% O), 1025 (56% O), 1029 (61% O). In a polar crystal these are the transverse frequencies.", "Each element's frequency in cm⁻¹, if one of its atoms moved in every primitive cell, all in step, with the other atoms held, as a root mean square over sites and directions: Tm 152, P 709 and O 579. The root mean square of all the frequencies at Γ, with the three acoustic ones as zero, is 558 cm⁻¹."]}, "run_times": {"this_calculation": ["VASP, optB88-vdW forces in one displaced cell for Γ phonons, 8 runs (12 atoms, 4×4×4 k-mesh): 33 to 80 s each on 16 vCPUs, summing to 7.9 min."]}}